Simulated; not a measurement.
{"formula": "Sm2Mn3Sb4S12", "space_group": "P-1", "property": "the gap and the moments in a hybrid functional", "method": {"name": "a hybrid functional, starting from the crystal as relaxed in r²SCAN", "program": "dft", "settings": {"hybrid": "PBE0"}, "run_in": "PBE0", "as_run": ["The DFT code calculated the crystal as relaxed in r²SCAN, with no atom moved and in its magnetic order, in PBE0, which has 25% exact exchange at every range, with the rest of exchange and correlation from PBE."], "in_general": "Bands and any moments are made self-consistent in the hybrid from the ground state's magnetic order, with atoms held and without spin–orbit coupling. The less a crystal screens, the more exact exchange it needs. In our tests against 125 nonmagnetic solids' measured gaps, HSE06 was mostly nearer where PBE0 gave under 5 eV, which averaged 0.5 too wide. PBE0 was nearer above. Beyond 6.5 eV both fell short. The DFT code gives the levels and the moments, and our own scripts find the band edges among them.", "caveats": ["The 4f electrons of Sm are held in the core, so these bands lack their levels, some of which may really lie inside a gap.", "Our PAW files hold the 4f electrons of Sm in the core, as those of a trivalent ion, so its 4f moments and levels are left out unless a method treats that shell by name."]}, "notes": ["The DFT code calculated the crystal as relaxed in r²SCAN, with no atom moved and in its magnetic order, in PBE0, which has 25% exact exchange at every range, with the rest of exchange and correlation from PBE.", "The 4f electrons of Sm are held in the core, so these bands lack their levels, some of which may really lie inside a gap."], "structure": {"cell": {"a": 3.877, "b": 10.202, "c": 12.133, "alpha": 93.6, "beta": 98.51, "gamma": 100.7}, "sites": [["Sm", "2i", 0.1135, 0.3455, 0.8622], ["Mn", "1a", 0, 0, 0], ["Mn", "2i", 0.2229, 0.9937, 0.3822], ["Sb", "2i", 0.2829, 0.7349, 0.8201], ["Sb", "2i", 0.493, 0.3351, 0.5523], ["S", "2i", 0.0832, 0.4712, 0.6526], ["S", "2i", 0.1373, 0.0857, 0.1964], ["S", "2i", 0.187, 0.862, 0.544], ["S", "2i", 0.2677, 0.443, 0.1018], ["S", "2i", 0.4174, 0.8187, 0.024], ["S", "2i", 0.478, 0.1967, 0.7123]], "relaxed_in": "r²SCAN", "starting_structure": "a measured one from the Crystallography Open Database"}, "values": {"band_gap_by_PBE0_in_eV": 2.3}, "notes_on_the_results": {"notes": ["Band gap (PBE0): 2.30 eV, indirect. The least direct gap is 2.67 eV. That is in the zone of the magnetic cell, which is twice as large as the crystal's primitive cell and folds its bands. r²SCAN's own gap is 1.19 eV, and its least direct gap is 1.43 eV.", "Moments in PBE0: Mn1 4.34 (4.24 before), Mn2 4.34 (4.23 before) μB, with a net moment of 0.00 μB per formula unit."]}, "run_times": {"this_calculation": ["PBE0 single point with band energies (42 atoms, 6 k-points, bands at 8 k-points, spin-polarised): 16 min on 32 vCPUs (AMD EPYC)."]}}